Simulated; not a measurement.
{"formula": "Ti2Ta3Nb", "space_group": "P2_1/m", "property": "electric field gradients and quadrupole couplings", "method": {"name": "r²SCAN", "program": "dft", "known_error": "In our tests on 74 crystals, none a known magnet or with a U, 83 quadrupole couplings lay typically 10% from the measured ones, but small ones can be far off, and in four salts with nearly degenerate d orbitals Fe's Mössbauer splittings were mostly 1.6 to 3 times too large."}, "notes": ["The gradients are for atoms at rest. Vzz is the tensor's principal value of largest size. A coupling is the size of eQVzz/h, for the isotope's tabulated quadrupole moment Q (Stone, IAEA, INDC(NDS)-0833, 2021). A site's number counts its element's sites in the structure's order.", "Spin–orbit coupling is left out, which can move the gradients at and beside Ta. In our tests it moved some heavy elements' by next to nothing, and Bi's in Bi₂Se₃ by over half.", "The gradients are those of the magnetic state, whose order, uneven filling of the orbitals or slight distortion can give a site a gradient or an asymmetry that the structure's symmetry forbids. Where it makes a site's atoms differ, the largest is given. An NQR line leaves out the hyperfine field of that order, which would split it.", "The remaining notes are on the crystal's structure and ground state.", "r²SCAN can give a metal moments that are too large, or that the real one lacks, and can choose the wrong order."], "caution": "Some of these results are doubtful; see the notes after them.", "structure": {"cell": {"a": 6.588, "b": 4.649, "c": 7.193, "beta": 103.86}, "sites": [["Ti", "2e", 0.0418, 0.25, 0.1634], ["Ti", "2e", 0.3784, 0.25, 0.5048], ["Ta", "2e", 0.208, 0.25, 0.8277], ["Ta", "2e", 0.5402, 0.25, 0.167], ["Ta", "2e", 0.8733, 0.25, 0.4962], ["Nb", "2e", 0.7092, 0.25, 0.8373]], "relaxed_in": "r²SCAN", "starting_structure": "a calculated one from the Alexandria database"}, "values": {"sites": {"Ti1": {"Vzz_1e21_V_per_m2": 0.95, "asymmetry": 0.95, "isotope": "49Ti", "quadrupole_coupling_size_MHz": 5.69, "highest_NQR_line_MHz": 1.1}, "Ti2": {"Vzz_1e21_V_per_m2": -1.26, "asymmetry": 0.12, "isotope": "49Ti", "quadrupole_coupling_size_MHz": 7.5, "highest_NQR_line_MHz": 1.61}, "Ta1": {"Vzz_1e21_V_per_m2": 3.58, "asymmetry": 0.08, "isotope": "181Ta", "quadrupole_coupling_size_MHz": 275, "highest_NQR_line_MHz": 58.8}, "Ta2": {"Vzz_1e21_V_per_m2": 4.54, "asymmetry": 0.08, "isotope": "181Ta", "quadrupole_coupling_size_MHz": 348, "highest_NQR_line_MHz": 74.6}, "Ta3": {"Vzz_1e21_V_per_m2": -4.98, "asymmetry": 0.7, "isotope": "181Ta", "quadrupole_coupling_size_MHz": 382, "highest_NQR_line_MHz": 77.5}, "Nb": {"Vzz_1e21_V_per_m2": -3.5, "asymmetry": 0.5, "Vzz_axis": "towards a neighbouring Ta", "isotope": "93Nb", "quadrupole_coupling_size_MHz": 27.1, "highest_NQR_line_MHz": 4.42}}}, "ground_state": {"method": "r²SCAN", "program": "dft", "energy_above_hull_meV_per_atom": 62, "magnetic_order": "antiferromagnetic"}, "notes_on_the_results": {"notes": ["By Löwdin's projections, Nb's d orbitals hold 4.52 electrons, and dxy + dx²−y² − (dxz + dyz)/2 − dz² is +0.02, with z along the axis of Vzz. These counts move charge from anions to cations, so they compare only between sites with like neighbours, and to about 0.03 electron. A positive imbalance makes Vzz more positive, but uneven p orbitals, which aren't counted, often outweigh it.", "At Ti1, Ti2, Ta1, Ta2 and Ta3, a coarser mesh of k-points may change the gradient by up to a quarter, or by 0.04 × 10²¹ V/m² where it is small.", "Where the asymmetry is near 1, Vzz's sign and axis say little."]}, "run_times": {"this_property": ["r²SCAN single point with electric field gradients, 2 runs (24 atoms, spin-polarised): 2.5 min (216 k-points) and 3.0 min (480 k-points) on 16 vCPUs (AMD EPYC).", "r²SCAN single point (24 atoms, 216 k-points, spin-polarised): 1.9 min on 16 vCPUs (AMD EPYC).", "Together these used 2.0 vCPU-hours."]}}